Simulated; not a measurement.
{"formula": "Cs2Hg6S7", "space_group": "P4_2nm", "property": "an insulator's band gap by Slater's half-occupation idea, a semilocal stand-in for GW", "method": {"name": "the DFT-1/2 method, starting from the crystal as relaxed in r²SCAN+rVV10", "program": "VASP 6.6.1; Quantum ESPRESSO 7.5 for the free atoms' tabulated potentials", "run_in": "PBEsol-1/2", "in_general": "Ferreira, Marques and Teles's method (2008) adds to PBEsol the change in an atom's potential on losing half an electron, cut off to give the widest gap. It is self-consistent, without spin–orbit coupling. Against Tran and Blaha's measured gaps (2017), ours average 0.3 eV too wide for 32 semiconductors (at worst 1.0), and too narrow for five wide-gap oxides (0.5), seven wide-gap halides (1.0), and copper(I) oxide and halides (0.9). Quantum ESPRESSO's atomic code gives that change in the potential, and VASP the levels. Our own scripts trim the change, add it to the PAW data, choose the shells and radii, and find the band edges.", "caveats": ["Its base functional and its rule for d shells were kept here partly because the alternatives overshot measured gaps further, and this crystal may have been among those compared."]}, "values": {"band_gap_in_PBEsol-1/2_in_eV": 1.84, "excess_of_the_least_direct_gap_over_the_band_gap_in_PBEsol-1/2_in_eV": 0}, "structure": {"cell": {"a": 14.006, "c": 4.173}, "sites": [["Cs", "4c", 0.1694, 0.1694, 0], ["Hg", "4c", 0.4014, 0.4014, 0.1083], ["Hg", "8d", 0.0749, 0.652, 0.0085], ["S", "2a", 0, 0, 0.284], ["S", "4c", 0.3163, 0.3163, 0.5061], ["S", "8d", 0.0205, 0.3062, 0.5077]], "relaxed_in": "r²SCAN+rVV10", "starting_structure": "a measured one from the Crystallography Open Database"}, "notes_on_the_results": {"notes": ["Band gap in PBEsol-1/2, by VASP, on the structure that r²SCAN+rVV10 gave: 1.84 eV, direct, at Γ.", "In plain PBEsol, the valence top's projection on the atoms' orbitals is 66% S p and 23% Hg d. Hg 5d held at least a quarter of the top at a later stage, once another shell had been corrected. Half an electron was taken from each of S 3p and Hg 5d.", "The radii were scanned on a coarser k-mesh, where plain PBEsol gives a gap of 0.64 eV. Each shell was scanned with the other kept shells corrected. With S 3p's potential cut off at 1.63, 1.90 and 2.23 Å, the gap is 1.70, 1.84 and 1.70 eV, against 0.86 without it, so 1.91 Å was taken, at the peak of a curve through those. With Hg 5d's potential cut off at 0.80, 0.93 and 1.09 Å, the gap is 1.79, 1.84 and 1.79 eV, against 1.47 without it, so 0.93 Å was taken.", "With the correction, the projection is 73% S p and 22% Hg d at the valence top, and 42% Hg s, 27% S s and 19% S p at the conduction bottom. Only 58% of the bottom projects on the atoms' orbitals, so much of it lies outside their spheres, which those shares don't show.", "Band gap in r²SCAN+rVV10 itself, by our DFT code in the ground state: 0.97 eV, direct, at Γ."]}, "run_times": {"this_calculation": ["VASP, PBEsol-1/2 ground state and band-edge search, with the coarser runs that choose the correction (30 atoms, 20 k-points): 76 min on 16 vCPUs (AMD EPYC)."]}}